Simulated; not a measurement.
{"formula": "C2H8N4O6Zn", "space_group": "P-1", "property": "effective masses", "method": {"name": "r²SCAN+rVV10 without spin–orbit coupling or phonons, as the bare bands' conductivity masses, averaged over each edge's carriers at 300 K", "program": "The DFT code and BoltzTraP2 26.3.1"}, "notes": ["A carrier's mass is the harmonic mean over directions.", "The distance to the next band is the least at one k-point, among the states within 0.1 eV of the edge.", "A density-of-states mass gives the effective density of states at 300 K, and can lie under the conductivity mass where a band isn't parabolic.", "Values are capped at 50 mₑ. A heavier mass is only rough, and the interpolation's noise can make it far too light.", "Coordinates of k are in the reciprocal axes of the conventional cell.", "The remaining notes are on the crystal's structure and ground state.", "In a crystal of molecules, the gap in r²SCAN+rVV10 was typically 35 to 45% narrower than by G₀W₀ in our tests."], "values": {"electron_mass_mₑ": 13, "electron_masses_by_direction_mₑ": {"at 5° from [101]": 5.4, "at 25° from [110]": 36, "at 23° from b": "over 50"}, "electron_density_of_states_mass_mₑ": 12, "effective_density_of_conduction_states_at_300_K_per_cm3": 1e+21, "conduction_bottom_at": "zone-boundary point k = (0.5, 0, 0)", "distance_to_the_next_conduction_band_eV": 0.14, "hole_mass_mₑ": 13, "hole_masses_by_direction_mₑ": {"at 17° from the normal to the ab plane": 6.8, "at 5° from [110]": 16, "at 17° from [1−10]": "over 50"}, "hole_density_of_states_mass_mₑ": 15, "effective_density_of_valence_states_at_300_K_per_cm3": 1.5e+21, "valence_top_at": "zone-boundary point k = (0, 0.5, −0.5)", "distance_to_the_next_valence_band_eV": 0.02}, "structure": {"cell": {"a": 7.065, "b": 7.38, "c": 8.748, "alpha": 96.11, "beta": 113.56, "gamma": 108.05}, "sites": [["Zn", "2i", 0.2434, 0.3029, 0.2698], ["C", "2i", 0.3399, 0.5443, 0.7582], ["C", "2i", 0.4976, 0.6909, 0.9276], ["O", "2i", 0.0931, 0.8621, 0.8559], ["O", "2i", 0.1851, 0.5479, 0.2002], ["O", "2i", 0.2855, 0.0494, 0.328], ["O", "2i", 0.3031, 0.2328, 0.0494], ["O", "2i", 0.3451, 0.0015, 0.6465], ["O", "2i", 0.4281, 0.7316, 0.0331], ["N", "2i", 0.0674, 0.3213, 0.5416], ["N", "2i", 0.1296, 0.4176, 0.7016], ["N", "2i", 0.2344, 0.3882, 0.5036], ["N", "2i", 0.4071, 0.5276, 0.6371], ["H", "2i", 0.0742, 0.5892, 0.2183], ["H", "2i", 0.1524, 1.0027, 0.9179], ["H", "2i", 0.1969, 0.8068, 0.9248], ["H", "2i", 0.2307, 0.61, 0.1217], ["H", "2i", 0.2021, 0.8918, 0.6112], ["H", "2i", 0.2994, 0.0448, 0.4437], ["H", "2i", 0.3862, 0.0902, 0.7559], ["H", "2i", 0.4228, 0.038, 0.3317]], "relaxed_in": "r²SCAN+rVV10", "starting_structure": "a measured one from the Crystallography Open Database"}, "ground_state": {"method": "r²SCAN+rVV10", "program": "dft", "energy_above_hull_meV_per_atom": 139, "magnetic_order": "none"}, "notes_on_the_results": {"notes": ["Electrons, whose edge lies at the zone-boundary point k = (0.5, 0, 0): 5.42 mₑ at 5° from [101], 36.5 at 25° from [110] and 85 at 23° from b, with a harmonic mean of 13.4. Their density-of-states mass, with all bands and valleys, is 11.7 mₑ. At the edge's own wavevector, the next band lies 0.35 eV higher. Among the states within 0.1 eV of the edge, that vertical distance falls to about 0.14 eV.", "Holes, whose edge lies at the zone-boundary point k = (0, 0.5, −0.5): 6.77 mₑ at 17° from the normal to the ab plane, 16.2 at 5° from [110] and 78 at 17° from [1−10], with a harmonic mean of 13.5. Their density-of-states mass, with all bands and valleys, is 15.4 mₑ. At the edge's own wavevector, the next band lies 0.04 eV lower. Among the states within 0.1 eV of the edge, that vertical distance falls to about 0.02 eV.", "The remaining notes are on the crystal's structure and ground state.", "Its volume ends 6% smaller than in the measured structure from which it began. The calculation leaves out thermal and zero-point expansion."], "on_the_method": {"known_error": "We have no test on crystals of molecules or on bands as narrow as its electrons' and holes', whose masses depend strongly on the functional, and whose real carriers often hop as small polarons."}}, "run_times": {"this_property": ["r²SCAN+rVV10 single point with band energies, 5 runs (42 atoms, 36 k-points): from 8 s (bands at 1 k-point) to 28 s (bands at 320 k-points) on 16 vCPUs, summing to 1.7 min.", "BoltzTraP2, band interpolation and Boltzmann transport (42 atoms, 6 bands, 351 irreducible k-points): 4 s on 4 vCPUs (AMD EPYC).", "Together these used 27 vCPU-minutes."]}}